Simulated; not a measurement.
{"material": "amorphous SiO₂/largely crystalline HfO₂ with an oxide layer of 75% Dy and 25% Cs", "family": "dipole layers between amorphous silica and largely crystalline hafnia", "design": {"dopant": "Dy", "codopant": "Cs", "share": 25}, "added_cations_1e14_per_cm2": {"Cs": 1.81, "Dy": 5.44}, "method": "Learned potentials made this structure. NEP89 quenched the two films, and PET-MAD relaxed them, and then, with every mass set to 25 u, melted the middle of the stack at 5000 K, held it at 3200 K for 4.5 ps, cooled it to 1400 K in 9 ps and then to 100 K, and relaxed it. r²SCAN in our DFT code at 500 eV (PAW, Γ point, dipole correction) then relaxed it for up to 12 steps, towards 0.12 eV/Å. Atoms tagged 0 stayed where the potentials put them, and those tagged 2 moved as one body. The undoped stacks' and crystalline oxides' values were calculated beforehand in our DFT code, with the same PAW files. A threshold shift is the vacuum step of a blank, which is the same stack with a layer of HfO₂, less this stack's. The learned potential is poor for open 4f shells, so it melted Y in place of Dy, and only the DFT relaxation tells the two apart. There Dy is trivalent, with its 4f electrons held in the core, so their levels are left out of the gap.", "check_against_measurements": "This method missed its check: for six elements, differences between mean shifts were 0.32 V off, where 0.25 was allowed and predicting no change gives 0.44. That supports a large change's direction, and not its size. The other quantities are unchecked. No measured shift was compared for Cs. Measured with Dy alone, in other stacks: about −0.25 V from a 1 nm cap, of which an unknown share reached the interface (Van Elshocht et al., Journal of Vacuum Science and Technology B 27, 209, 2009).", "limits": "There is no silicon channel, gate metal or fixed charge, and the layer was put at the interface by hand. The potentials have no explicit long-range electrostatics. PET-MAD's energies favour large dipoles more than r²SCAN's do, so it probably exaggerates differences between layers. The slab's free faces can set its gap. The melt's height is fixed by an assumed volume for each oxide, which the added thickness mostly repeats.", "note": "This is one small glass. Its step scatters from glass to glass by 0.6 to 1.2 V, depending on the layer, so only the mean of many is a prediction. A state's shares are as our DFT code divides it among the atoms, and another division would give other shares.", "caution": "Some of these results are doubtful; see the notes after them.", "zero_of_the_shifts": "The blank only adds HfO₂ to HfO₂, which should shift nothing, yet its vacuum step lies 0.26 ± 0.05 V from that of the stack with no layer, for an unknown cause. So the zero of these shifts is unsure by about that much, and those from the blank were mostly more negative than the measured ones.", "threshold_shift_of_all_cells_V": {"mean": -0.76, "standard_error": 0.079, "cells": 125, "mean_from_the_stack_with_no_layer": -0.489}, "r2SCAN": {"vacuum_step_hafnia_less_silica_eV": -0.62, "slab_gap_eV": 3.978, "highest_filled_state_shares": {"O": 0.9, "Si": 0.0, "Hf": 0.01, "Dy": 0.05, "Cs": 0.03}, "lowest_empty_state_shares": {"O": 0.65, "Si": 0.26, "Hf": 0.03, "Dy": 0.05, "Cs": 0.02}, "threshold_shift_V": -1.383, "largest_force_left_eV_per_angstrom": 0.064, "dopants": {"Cs": {"effective_coordination_number": 6.64, "oxygen_bond_angstrom": 3.011, "share_of_its_oxygens_on_Si": 0.64, "share_of_its_oxygens_on_Hf": 0.36}, "Dy": {"effective_coordination_number": 4.88, "oxygen_bond_angstrom": 2.262, "share_of_its_oxygens_on_Si": 0.48, "share_of_its_oxygens_on_Hf": 0.48}}, "Si_O_Si_bridges": 43, "oxygens_on_one_Si": 10, "O_O_bonds": 0}, "structure_from_the_learned_potentials": {"cell_angstrom": [10.5, 10.5, 30.0], "elements": "O O Si O Si Si Si O O O O Si O O O O O O O Si O Si O Si O Si Si O O Si O Si O O O O O Si O O Si O Si Si O O Si O O O O Si Si O O O Si O Si O O O O O O O O Si O Si Si O Hf O O Hf O Hf O O Hf O Hf O O O O O Hf Hf O O Hf O O O O Hf O O Hf O O O O O O O Hf Hf O O O O Hf O Hf O Hf Hf O O Hf Hf Hf O O Hf O O Hf O Hf O O O O Hf O Hf O O O O O O Dy O O Cs O Dy O Dy Dy Dy O Dy O Cs O O", "tags": "011100011011011010010101011011011011110001000101111110110001100010011101221111111222212112211211212112111122122121222221122211212222211122112121111111111111111111", "positions_angstrom": [[1.367, 3.552, 9.192], [1.306, 4.814, 11.591], [6.904, 4.84, 9.722], [6.503, 4.819, 13.297], [2.68, 0.043, 7.397], [1.785, 3.06, 7.696], [7.221, 2.867, 6.081], [7.675, 0.084, 13.85], [8.895, 9.248, 11.244], [1.906, 1.447, 7.629], [6.036, 9.28, 11.548], [4.433, 9.576, 11.857], [5.672, 4.278, 8.784], [3.577, 9.192, 13.218], [7.655, 7.228, 13.146], [3.459, 10.0, 8.743], [4.474, 3.333, 12.0], [0.466, 3.497, 6.771], [2.461, 7.602, 8.723], [3.436, 2.061, 12.136], [6.526, 1.433, 5.68], [0.794, 6.116, 12.43], [8.234, 2.994, 7.433], [7.398, 9.888, 10.784], [9.153, 5.465, 6.703], [7.366, 5.885, 12.363], [3.281, 2.982, 14.997], [6.089, 9.77, 6.914], [7.373, 0.9, 11.347], [7.431, 1.353, 12.93], [8.081, 5.749, 9.022], [10.488, 8.738, 11.025], [10.093, 2.97, 10.917], [5.876, 3.805, 6.294], [4.168, 0.674, 11.708], [10.498, 7.127, 11.324], [6.482, 5.852, 10.958], [1.116, 3.448, 10.758], [10.291, 7.312, 8.016], [7.688, 7.738, 7.491], [4.943, 3.433, 7.604], [1.627, 8.427, 14.918], [8.811, 6.591, 7.824], [9.366, 3.856, 6.551], [3.839, 0.305, 6.249], [3.69, 8.55, 10.856], [5.399, 0.698, 6.646], [2.135, 2.289, 11.242], [8.5, 2.577, 12.87], [8.763, 5.056, 12.043], [2.15, 6.992, 12.762], [10.145, 0.804, 16.573], [8.729, 3.509, 11.55], [5.242, 8.067, 8.704], [7.544, 3.511, 10.434], [2.939, 2.067, 13.692], [3.756, 8.474, 9.275], [8.5, 3.417, 5.161], [6.584, 8.789, 8.081], [6.108, 2.142, 13.538], [0.114, 5.778, 13.86], [1.533, 9.385, 7.1], [3.312, 3.668, 7.394], [7.314, 9.8, 9.13], [10.464, 2.398, 16.323], [0.505, 9.265, 9.493], [5.182, 1.82, 7.836], [2.06, 8.496, 13.38], [8.767, 0.524, 17.409], [5.449, 3.622, 13.278], [1.046, 8.33, 8.279], [0.849, 9.265, 12.381], [8.471, 9.657, 23.304], [4.973, 0.593, 24.832], [3.176, 1.289, 19.089], [1.434, 0.066, 19.572], [1.438, 9.341, 21.176], [5.137, 5.383, 19.334], [8.506, 9.373, 21.075], [5.068, 6.885, 20.802], [10.231, 2.752, 20.736], [10.219, 5.525, 23.023], [1.467, 4.406, 23.308], [3.221, 0.269, 23.02], [3.22, 5.517, 23.014], [1.258, 6.168, 17.073], [10.221, 0.274, 23.012], [10.359, 4.014, 19.102], [1.441, 5.463, 19.354], [6.721, 6.993, 24.405], [1.469, 0.591, 24.833], [8.444, 6.809, 20.857], [4.928, 0.124, 19.627], [1.466, 3.034, 24.782], [2.823, 3.886, 18.943], [1.07, 0.28, 17.385], [4.966, 3.035, 24.786], [8.58, 5.286, 19.311], [3.219, 2.991, 22.826], [6.64, 9.36, 19.161], [6.688, 2.714, 20.72], [8.468, 5.845, 24.839], [3.302, 6.457, 18.998], [10.263, 1.25, 19.38], [1.517, 6.859, 20.843], [1.485, 4.182, 21.145], [10.22, 8.248, 22.826], [6.72, 8.246, 22.822], [6.799, 7.987, 20.648], [10.221, 6.995, 24.411], [4.97, 5.844, 24.828], [4.858, 4.141, 21.031], [10.221, 2.998, 22.825], [8.575, 4.13, 21.123], [3.221, 6.99, 24.401], [3.22, 8.243, 22.817], [10.222, 1.742, 24.406], [6.722, 0.274, 23.015], [6.721, 1.74, 24.41], [3.154, 2.782, 20.694], [8.396, 1.621, 20.897], [8.472, 0.592, 24.832], [1.47, 9.657, 23.304], [3.221, 1.74, 24.41], [10.19, 7.94, 20.687], [4.892, 1.601, 20.995], [8.47, 8.287, 24.778], [3.278, 7.906, 20.664], [4.97, 8.285, 24.776], [8.472, 3.033, 24.78], [4.97, 4.402, 23.307], [6.721, 5.521, 23.016], [8.471, 4.409, 23.31], [1.527, 1.596, 21.013], [6.584, 1.321, 19.141], [6.831, 6.629, 18.914], [1.472, 8.285, 24.777], [4.972, 9.656, 23.304], [4.97, 9.385, 21.195], [8.401, 0.214, 19.385], [1.472, 5.844, 24.834], [10.197, 6.574, 19.126], [6.715, 2.995, 22.829], [2.174, 4.001, 15.649], [8.585, 5.138, 17.175], [10.315, 9.178, 19.07], [0.299, 8.386, 16.807], [3.663, 2.004, 16.2], [6.805, 4.075, 19.276], [6.907, 2.726, 16.568], [8.883, 7.77, 15.954], [8.94, 8.839, 14.03], [5.164, 5.104, 17.359], [10.446, 4.854, 15.857], [3.518, 6.044, 16.405], [6.965, 6.659, 16.665], [3.248, 9.298, 19.212], [1.998, 2.416, 17.464], [4.509, 3.983, 14.571], [5.052, 10.076, 15.6], [5.08, 7.341, 15.92], [10.108, 10.21, 15.383]]}, "structure_after_r2SCAN": {"cell_angstrom": [10.5, 10.5, 30.0], "elements": "O O Si O Si Si Si O O O O Si O O O O O O O Si O Si O Si O Si Si O O Si O Si O O O O O Si O O Si O Si Si O O Si O O O O Si Si O O O Si O Si O O O O O O O O Si O Si Si O Hf O O Hf O Hf O O Hf O Hf O O O O O Hf Hf O O Hf O O O O Hf O O Hf O O O O O O O Hf Hf O O O O Hf O Hf O Hf Hf O O Hf Hf Hf O O Hf O O Hf O Hf O O O O Hf O Hf O O O O O O Dy O O Cs O Dy O Dy Dy Dy O Dy O Cs O O", "tags": "011100011011011010010101011011011011110001000101111110110001100010011101221111111222212112211211212112111122122121222221122211212222211122112121111111111111111111", "positions_angstrom": [[1.367, 3.552, 9.192], [1.374, 4.757, 11.58], [6.9, 4.846, 9.711], [6.564, 4.739, 13.165], [2.68, 0.043, 7.397], [1.785, 3.06, 7.696], [7.221, 2.867, 6.081], [7.666, 0.121, 13.789], [8.914, 9.182, 11.234], [1.906, 1.447, 7.629], [6.088, 9.27, 11.547], [4.482, 9.562, 11.821], [5.672, 4.278, 8.784], [3.597, 9.24, 13.163], [7.63, 7.173, 13.177], [3.459, 10.0, 8.743], [4.498, 3.306, 11.747], [0.466, 3.497, 6.771], [2.461, 7.602, 8.723], [3.486, 2.017, 11.958], [6.526, 1.433, 5.68], [0.878, 6.124, 12.318], [8.234, 2.994, 7.433], [7.431, 9.87, 10.77], [9.153, 5.465, 6.703], [7.383, 5.882, 12.308], [3.308, 3.041, 14.758], [6.089, 9.77, 6.914], [7.457, 0.897, 11.273], [7.431, 1.37, 12.848], [8.081, 5.749, 9.022], [10.522, 8.706, 11.0], [10.099, 2.951, 10.912], [5.876, 3.805, 6.294], [4.226, 0.638, 11.535], [10.594, 7.087, 11.176], [6.476, 5.883, 10.916], [1.129, 3.4, 10.749], [10.291, 7.312, 8.016], [7.688, 7.738, 7.491], [4.943, 3.433, 7.604], [1.821, 8.297, 14.895], [8.811, 6.591, 7.824], [9.366, 3.856, 6.551], [3.839, 0.305, 6.249], [3.737, 8.513, 10.847], [5.399, 0.698, 6.646], [2.132, 2.196, 11.132], [8.487, 2.61, 12.842], [8.789, 5.087, 11.941], [2.244, 6.979, 12.656], [10.282, 0.831, 16.167], [8.735, 3.524, 11.514], [5.242, 8.067, 8.704], [7.535, 3.509, 10.41], [3.021, 2.036, 13.511], [3.756, 8.474, 9.275], [8.5, 3.417, 5.161], [6.584, 8.789, 8.081], [6.055, 2.124, 13.348], [0.117, 5.887, 13.708], [1.533, 9.385, 7.1], [3.312, 3.668, 7.394], [7.314, 9.8, 9.13], [10.513, 2.435, 15.891], [0.505, 9.265, 9.493], [5.182, 1.82, 7.836], [2.134, 8.459, 13.342], [8.88, 0.567, 16.969], [5.441, 3.615, 13.046], [1.046, 8.33, 8.279], [0.852, 9.186, 12.381], [8.565, 9.805, 22.835], [5.067, 0.74, 24.362], [3.27, 1.456, 18.699], [1.537, 0.229, 19.156], [1.537, 9.481, 20.726], [5.2, 5.525, 18.857], [8.59, 9.52, 20.623], [5.145, 7.026, 20.323], [10.336, 2.934, 20.265], [10.312, 5.673, 22.554], [1.56, 4.554, 22.839], [3.315, 0.417, 22.551], [3.313, 5.664, 22.544], [1.298, 6.153, 16.748], [10.315, 0.422, 22.543], [10.474, 4.184, 18.578], [1.531, 5.628, 18.875], [6.814, 7.14, 23.936], [1.562, 0.739, 24.364], [8.512, 6.96, 20.388], [5.025, 0.3, 19.202], [1.56, 3.181, 24.313], [2.95, 4.071, 18.53], [1.202, 0.399, 16.996], [5.059, 3.182, 24.317], [8.631, 5.463, 18.834], [3.312, 3.138, 22.357], [6.728, 9.528, 18.715], [6.794, 2.869, 20.259], [8.561, 5.992, 24.37], [3.384, 6.647, 18.499], [10.384, 1.461, 18.888], [1.59, 7.021, 20.352], [1.558, 4.332, 20.684], [10.313, 8.395, 22.356], [6.813, 8.394, 22.352], [6.866, 8.136, 20.173], [10.314, 7.143, 23.941], [5.064, 5.991, 24.358], [4.953, 4.292, 20.571], [10.315, 3.146, 22.356], [8.684, 4.295, 20.63], [3.314, 7.137, 23.932], [3.314, 8.39, 22.348], [10.315, 1.889, 23.937], [6.815, 0.421, 22.545], [6.814, 1.887, 23.941], [3.262, 2.94, 20.259], [8.514, 1.783, 20.432], [8.565, 0.739, 24.363], [1.564, 9.804, 22.834], [3.314, 1.887, 23.941], [10.256, 8.092, 20.252], [5.01, 1.753, 20.569], [8.563, 8.434, 24.309], [3.362, 8.061, 20.193], [5.063, 8.432, 24.306], [8.566, 3.181, 24.311], [5.063, 4.549, 22.838], [6.814, 5.668, 22.547], [8.564, 4.556, 22.841], [1.613, 1.756, 20.573], [6.687, 1.483, 18.696], [6.896, 6.782, 18.416], [1.566, 8.433, 24.307], [5.065, 9.803, 22.835], [5.059, 9.522, 20.729], [8.508, 0.36, 18.945], [1.566, 5.992, 24.365], [10.249, 6.799, 18.618], [6.809, 3.142, 22.36], [2.162, 4.044, 15.318], [8.607, 5.219, 16.741], [10.382, 9.371, 18.678], [0.291, 8.321, 16.632], [3.727, 2.155, 16.006], [6.884, 4.241, 18.822], [6.997, 2.825, 16.186], [8.87, 7.918, 15.756], [8.975, 8.908, 13.857], [5.219, 5.239, 16.889], [10.459, 4.8, 15.591], [3.522, 6.183, 15.965], [6.954, 6.714, 16.135], [3.339, 9.465, 18.762], [1.974, 2.574, 17.169], [4.47, 4.077, 14.265], [5.014, 10.163, 15.604], [5.082, 7.452, 15.43], [10.297, 10.203, 15.01]]}, "notes_on_the_results": {"known_limit": "Where our DFT code holds a lanthanide's 4f shell in the core, it uses pslibrary's PAW files with an added f projector. That projector was set by agreement with VASP, so a repeat in VASP isn't wholly independent. "}, "run_times": ["melt and quench of 2 cells with the learned potential PET-MAD, 64 runs (162 atoms): 1,912 to 5,877 s each on 4 vCPUs (AMD EPYC, Intel Xeon).", "r²SCAN relaxation in our DFT code, 126 runs (162 atoms): 134 to 1,678 s each on 16 vCPUs (AMD EPYC, Intel Xeon).", "HSE06 single point in our DFT code, 4 runs (162 atoms): 499 to 772 s each on 16 vCPUs (AMD EPYC)."]}